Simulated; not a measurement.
{"formula": "Ba2SeF2", "space_group": "I4/mmm", "property": "lattice thermal conductivity", "of": {"temperature_K": 600}, "method": {"name": "the phonons' Boltzmann equation with three-phonon, four-phonon and isotope scattering, and wave-like tunnelling between branches, on forces from r²SCAN+rVV10", "program": "The DFT code, phono3py 4.13 and FourPhonon 1.3, with our own scripts for the force constants", "known_error": "In our test of r²SCAN near 300 K on 7 crystals with such strongly damped phonons, it was typically a factor of 1.4 from the measured value, and mostly too low."}, "notes": ["The crystal is taken as perfectly ordered, and any mixing of its elements on one kind of site, as in a solid solution, would usually lower the conductivity, and greatly if their masses differ widely.", "The conductivity is a mean over directions, for the perfect lattice as it is at 0 K, whether or not that survives to this temperature.", "The force constants were fitted to the forces in 102 randomly displaced supercells, with Born charges found by perturbation theory with r²SCAN.", "The strongest bonds set the cubic forces' share, which says little of a loosely held atom.", "The carriers' medians are weighted by the heat that each mode carries, and that of the free path needn't be the product of the other two. These medians follow whichever modes still carry the heat, so more scattering can raise them.", "Branches are counted from the lowest at each wavevector.", "The phonons' mesh has 2,890 wavevectors, and a listed mode's share of the heat is that of all its equivalent wavevectors together. The modes nearest Γ also stand for the longer waves that the mesh misses, so their shares, and those of the lowest frequencies, depend on the mesh. The four-phonon rates are sampled at random, so the lifetime and share of a mode that is scattered mostly that way can be far off.", "Tunnelling between branches is in the conductivity, and is left out of the shares of the heat and of the medians.", "Wavevectors q are in the reciprocal axes of the conventional cell.", "The remaining notes are on the crystal's structure and ground state.", "The gap in r²SCAN+rVV10 is typically 20 to 30% too narrow, by our tests."], "caution": "Some of these results are doubtful; see the notes after them.", "values": {"conductivity_W_per_m_K": 1.9, "conductivity_by_axis_W_per_m_K": {"a": 2.3, "b": 2.3, "c": 1.3}, "isotopically_pure_conductivity_W_per_m_K": 1.9, "conductivity_in_100_nm_grains_W_per_m_K": 1.6, "conductivity_by_axis_within_one_100_nm_grain_W_per_m_K": {"a": 1.9, "b": 1.9, "c": 0.91}, "frequency_below_which_heat_is_carried_in_100_nm_grains_cm-1": {"50%": 66, "90%": 237}, "percent_of_heat_by_the_lowest_three_branches_in_100_nm_grains": 62, "lattice_thermal_diffusivity_mm2_per_s": 1.1, "isochoric_heat_capacity_MJ_per_m3_K": 1.7, "heat_carriers": {"median_free_path_nm": 6.8, "median_speed_km_per_s": 1.9, "median_lifetime_ps": 3.7, "percent_of_heat_capacity_that_carries_half_the_heat": 3.1}, "frequency_below_which_heat_is_carried_cm-1": {"50%": 57, "90%": 225}, "percent_of_heat_by_frequency_cm-1": {"0 to 50": 44, "50 to 100": 35, "100 to 150": 7, "150 to 200": 0, "200 to 250": 7, "250 to 300": 4, "over 300": 2}, "percent_of_heat_by_branch": {"1": 12, "2": 34, "3": 23, "4": 5, "5": 5, "6": 3, "7 to 15": 18}, "modes_that_carry_the_most_heat": [{"branch": 2, "at": "q = (1/17, 0, 1/5)", "equivalent_wavevectors": 8, "frequency_cm-1": 16, "speed_km_per_s": 2.3, "lifetime_ps": 110, "percent_of_heat": 5.4}, {"branch": 2, "at": "q = (1/17, 1/17, 0)", "equivalent_wavevectors": 4, "frequency_cm-1": 17, "speed_km_per_s": 2.5, "lifetime_ps": 130, "percent_of_heat": 3.7}, {"branch": 3, "at": "q = (1/17, 0, 0)", "equivalent_wavevectors": 4, "frequency_cm-1": 20, "speed_km_per_s": 4.1, "lifetime_ps": 42, "percent_of_heat": 3.7}, {"branch": 3, "at": "q = (0, 0, 1/5)", "equivalent_wavevectors": 2, "frequency_cm-1": 20, "speed_km_per_s": 4.0, "lifetime_ps": 64, "percent_of_heat": 2.8}, {"branch": 2, "at": "q = (2/17, 0, 2/5)", "equivalent_wavevectors": 8, "frequency_cm-1": 31, "speed_km_per_s": 2.1, "lifetime_ps": 36, "percent_of_heat": 1.0}, {"branch": 1, "at": "q = (1/17, 1/17, 1/5)", "equivalent_wavevectors": 8, "frequency_cm-1": 17, "speed_km_per_s": 2.2, "lifetime_ps": 26, "percent_of_heat": 1.0}, {"branch": 2, "at": "q = (2/17, 2/17, 0)", "equivalent_wavevectors": 4, "frequency_cm-1": 33, "speed_km_per_s": 2.3, "lifetime_ps": 51, "percent_of_heat": 0.9}, {"branch": 2, "at": "q = (1/17, 1/17, 1/5)", "equivalent_wavevectors": 8, "frequency_cm-1": 19, "speed_km_per_s": 2.4, "lifetime_ps": 20, "percent_of_heat": 0.9}], "heat_capacity_weighted_anharmonic_linewidth_percent_of_frequency": 4.4, "cubic_forces_at_classical_thermal_displacements_percent_of_harmonic": 28, "four_phonon_percent_of_heat_carrying_phonons_scattering": 22, "tunnelling_percent_of_conductivity": 8}, "structure": {"cell": {"a": 4.185, "c": 13.693}, "sites": [["Ba", "4e", 0, 0, 0.3646], ["Se", "2a", 0, 0, 0], ["F", "4d", 0, 0.5, 0.25]], "relaxed_in": "r²SCAN+rVV10", "starting_structure": "a calculated one from the Alexandria database"}, "ground_state": {"method": "r²SCAN+rVV10", "program": "dft", "energy_above_hull_meV_per_atom": 15, "magnetic_order": "none"}, "notes_on_the_results": {"notes": ["The conductivity would be 35% higher without four-phonon scattering, and 3% lower in the relaxation-time approximation.", "Our own correction for the longest sound waves, which phono3py's mesh samples poorly, gives 7% of the conductivity.", "The grains' walls are taken to scatter every phonon. The conductivity in grains includes 0.15 W/(m K) of tunnelling, which was calculated again with the walls' scattering added to the modes' widths. The values by axis within one grain include tunnelling.", "Tunnelling isn't calculated again for the mean values without four-phonon scattering and with one isotope of each element, but is held at 0.15 W/(m K).", "By the fitted force constants, the lowest optical mode at Γ is 77 cm⁻¹, moving the atoms mostly perpendicular to c, with 98% of its kinetic energy on Ba; and the lowest mode of the waves that double the cell, at the zone-boundary point q = (0, 0, 1), is 32 cm⁻¹, moving the atoms mostly perpendicular to c, with 89% of its kinetic energy on Ba and 11% on F. Under 40 cm⁻¹ the fit can be off by tens of cm⁻¹, and can hide a weak instability. A mode can be low because its atoms are heavy, so these shares needn't show which atom is held most loosely.", "At 600 K its phonons are strongly damped. Heat then also shifts their frequencies, which is left out, and can change the value by a third or more.", "A separate calculation of its harmonic spectrum, by frozen waves, found no imaginary mode at its own wavevectors."]}, "run_times": {"this_property": ["Drawing of randomly displaced supercells: 1 s on 4 vCPUs (Intel Xeon).", "r²SCAN+rVV10 single point, 102 runs: from 7 s (20 atoms, 4 k-points) to 20 s (30 atoms, 2×2×2 k-mesh) on 4 vCPUs (AMD EPYC), summing to 22 min.", "r²SCAN+rVV10 single point, 4 runs (30 atoms, 12 k-points): 6 to 12 s each on 16 vCPUs (AMD EPYC), summing to 36 s.", "r²SCAN DFPT permittivity and Born charges with their ground state (5 atoms, 72 k-points, further k-points of its own for the field's response): 17 s on 4 vCPUs (AMD EPYC).", "phono3py and FourPhonon, phonon Boltzmann transport with three-phonon scattering and randomly sampled four-phonon processes, after a fit of force constants to given forces (5 atoms, 2,890 three-phonon q-points): 2.4 min on 16 vCPUs (AMD EPYC).", "Together these used 2.3 vCPU-hours."]}}